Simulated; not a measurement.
{"formula": "Ca3Cu11", "space_group": "Immm", "property": "optical response and colour of a metal", "method": {"name": "r²SCAN", "program": "dft", "known_error": "In our tests on 21 metals, its reflectance near 633 nm missed the measured one by 4 percentage points in the median, but by 19 to 28 in copper, TiN and AuAl₂, and in an earlier test by 38 in VN."}, "notes": ["The spectrum is that of independent particles, without local fields or spin–orbit coupling. The free electrons' damping isn't calculated, but taken as 0.1 eV. The transitions between bands are smeared by 0.1 eV, and their lifetimes, which would smooth peaks and dips, are left out.", "A reflectance is a flat surface's at normal incidence, and the colour is that of its mirror reflection in daylight. They and ε are means over polarisations. The film is free-standing and has that mean ε, and the sunlight is AM1.5G. The sphere is far smaller than the wavelength, and a value for a range is a mean over photon energy.", "r²SCAN puts the filled d bands of Cu too high, so any transitions from them begin too low, in a true metal by some tenths of an eV.", "The lowest plasmon is taken as the first energy at which ε₁ rises through zero with an ε₂ under 2, or under 5 if that zero is sharp. The strongest peak of energy loss can lie far higher."], "caution": "The crystal's structure or ground state is in some doubt; see the notes after the results.", "structure": {"cell": {"a": 4.072, "b": 9.31, "c": 12.145}, "sites": [["Ca", "2a", 0, 0, 0], ["Ca", "4i", 0, 0, 0.3067], ["Cu", "2d", 0.5, 0, 0.5], ["Cu", "4h", 0, 0.2122, 0.5], ["Cu", "8l", 0, 0.2787, 0.107], ["Cu", "8l", 0, 0.3077, 0.3063]], "relaxed_in": "r²SCAN", "starting_structure": "a calculated one from the Alexandria database"}, "values": {"unscreened_plasma_energy_of_free_electrons_eV": 5.27, "least_unscreened_plasma_energy_over_polarisations_eV": 4.18, "polarisation_of_plasmon_and_onset": "along a", "lowest_plasmon_eV": 7.52, "interband_onset_eV": null, "reflectance_percent": {"450 nm": 55, "550 nm": 58, "633 nm": 68, "650 nm": 70}, "permittivity_at_633_nm": {"ε1": -9.8, "ε2": 9.5}, "interband_ε2": {"0.5 eV": 79, "0.75 eV": 56, "1 eV": 29, "1.25 eV": 19, "1.5 eV": 13, "2 eV": 8.9, "3 eV": 7.0, "5 eV": 4.0}, "plasmonic_quality_−ε1/ε2_at_633_nm": 1.0, "colour_CIELAB": {"L*": 82, "a*": 5, "b*": 4, "C*": 6}, "sunlight_absorbed_by_an_opaque_piece_percent": 29, "daylight_through_a_10_nm_film_percent": 39, "width_of_hyperbolic_range_eV": 0.0, "absorption_of_a_small_sphere_in_water_um2_per_um3": {"400 to 700 nm": 26, "700 to 1350 nm": 4.3}, "mean_interband_ε2_from_800_to_2500_nm": 35}, "ground_state": {"method": "r²SCAN", "program": "dft", "energy_above_hull_meV_per_atom": 61, "magnetic_order": "none"}, "notes_on_the_results": {"notes": ["The free electrons' plasma energy is 5.27 eV (5.7 along a, 4.2 along b and 5.7 along c). The plasmon is given for light polarised along a, where the crystal conducts best. With the transitions between bands, the lowest plasmon lies at 7.52 eV, where that polarisation's ε₁ rises through zero and ε₂, with the free electrons' part, is 1.4. By axis, the lowest plasmons are: 7.52 eV along a, none under 8 eV along b and none under 8 eV along c.", "For light polarised along a, the ε₂ of the transitions between bands is already over 1 at 0.3 eV, the lowest energy that is looked at, so no onset is given. A clear window, in which it stays under 1 just above the plasmon, is looked for only where the plasmon lies under 5 eV.", "At 633 nm, by axis, ε is −13 + 10i along a, −5.9 + 11i along b and −11 + 7.5i along c. Depending on the polarisation, it reflects 73% along a, 58% along b and 73% along c, a contrast of 16 points by the unrounded values.", "The absorption of a small sphere of it in water has no strong, clear peak between 0.5 and 5 eV, but rises to 118 μm² per μm³ by 5 eV. The sphere's plasmon needs ε₁ near −3.5 and a small ε₂.", "From 7.52 eV to 8 eV, the highest that is looked at, ε₁ is negative for one polarisation and positive for another. But to count as hyperbolic it has to be larger in size than ε₂ in both, and no such range is 0.05 eV wide. Within that stretch it comes nearest at 7.99 eV, where ε is 0.20 + 1.4i along a, −0.61 + 2.2i along b and −0.12 + 1.4i along c.", "The remaining notes are on the crystal's structure and ground state.", "The crystal's relaxation moved far from the starting structure."]}, "run_times": {"this_property": ["r²SCAN single point with independent-particle optics (14 atoms, 288 k-points, 144-point k-mesh for the optics, 206 bands, k·p interpolation between the k-points): 2.1 min on 4 vCPUs (AMD EPYC)."]}}